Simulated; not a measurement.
{"formula": "LaB4", "space_group": "P4/mbm", "property": "relaxed structure and ground state", "method": {"name": "PBEsol", "program": "VASP 6.6.1", "in_general": "The crystal is relaxed with density functional theory in VASP, a plane-wave PAW code, using PBEsol, a GGA functional, with spin. DFT starts from a learned potential's guess (PET-MAD or PET-OMat) where that lies near the starting structure, and from the starting structure too where the guess goes far. A few collinear magnetic orders are tried wherever a moment survives, and the relaxation keeps the starting symmetry unless such an order lowers it. All this is at 0 K, for perfectly ordered crystals, without zero-point energy, spin–orbit coupling, a Hubbard U or long-range dispersion forces. VASP gives the energies, forces and stresses, and our own optimiser moves the atoms and the cell, with the stress corrected for the finite cutoff."}, "structure": {"cell": {"a": 7.264, "c": 4.151}, "sites": [["La", "4g", 0.1846, 0.6846, 0], ["B", "4e", 0, 0, 0.2057], ["B", "4h", 0.4116, 0.9116, 0.5], ["B", "8j", 0.0389, 0.1738, 0.5]], "relaxed_in": "PBEsol", "starting_structure": "a measured one from the Crystallography Open Database", "before_relaxation": {"space_group": "P4/mbm", "cell": {"a": 7.324, "c": 4.181}, "sites": [["La", "4g", 0.1834, 0.6834, 0], ["B", "4e", 0, 0, 0.2088], ["B", "4h", 0.4116, 0.9116, 0.5], ["B", "8j", 0.0394, 0.1743, 0.5]]}}, "values": {"volume_Å3_per_atom": 10.95, "density_g_per_cm3": 5.52, "formation_energy_eV_per_atom": -0.591, "band_gap_eV": 0.0, "magnetic_order": "none"}, "measured": ["Measured at an unlisted temperature: a = 7.324 Å and c = 4.181 Å (Kato et al., Acta Crystallographica B, 1974; COD 2105437). The relaxed volume is 2.3% smaller. In the measured cell, the relaxed fractional coordinates put every atom within 0.02 Å of its measured place."], "notes_on_the_results": {"notes": ["Relaxed LaB₄: space group P4/mbm, 20 atoms in the primitive cell, 10.95 Å³ per atom, 5.52 g/cm³", "Neighbours: La has 18 B at 2.79 to 3.12 Å and 5 La (4 at 3.75 and 1 at 3.79 Å). B1 has 5 B (1 at 1.71 and 4 at 1.78 Å) and 4 La at 2.79 Å. B2 has 3 B (2 at 1.76 and 1 at 1.82 Å) and 6 La (4 at 2.95 and 2 at 3.12 Å). B3 has 5 B (1 at 1.76, 2 at 1.78 and 2 at 1.83 Å) and 4 La (2 at 2.83 and 2 at 2.89 Å).", "Formation energy: −0.591 eV per atom, from double hcp La (space group P6_3/mmc) and α-rhombohedral B (space group R-3m).", "Magnetism: no moments survive from a start with parallel spins.", "Band gap (PBEsol): none, as the valence and conduction bands overlap, by at least 0.61 eV. The density of states at the Fermi level, averaged over about 0.1 eV, is 0.11 per eV per atom."]}, "run_times": {"this_calculation": ["VASP, PBEsol single point, 2 runs (20 atoms): 35 s (24 k-points, spin-polarised, light settings) and 73 s (216 k-points) on 32 vCPUs (Intel Xeon).", "The learned potential PET-OMat, finite-difference Hessian to precondition DFT's relaxation (20 atoms): 12 s on 4 vCPUs (AMD EPYC).", "VASP, PBEsol relaxation (20 atoms, 80 k-points, 4 steps): 95 s on 32 vCPUs (Intel Xeon).", "VASP, PBEsol single point with band energies (20 atoms, 192 k-points, bands at 286 k-points): 6.7 min on 32 vCPUs (AMD EPYC).", "Together these used 5.4 vCPU-hours."]}}